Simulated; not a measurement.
{"formula": "Ru2O5", "space_group": "C2/m", "property": "magnetic ordering temperature, exchange couplings and magnons", "method": {"name": "r²SCAN linear response, with a classical Monte Carlo", "program": "The DFT code and UppASD 6.0.2", "known_error": "On insulators it came within a fifth of the measured ordering temperature for 10 of 16 in our first test, but within a quarter for only 3 of 11 in a second, where it gave 0.5 to 5 times the measured one."}, "notes": ["These values belong to the calculated collinear order, which may well not be the real one, and another order would have others.", "The spins are turned slightly, with all the electrons free to relax, and the energy is mapped on E = −Σ J e·e over pairs of unit vectors, so a positive J favours parallel spins.", "The response is on a k-mesh of 360 points, with 82 empty bands and a smearing of 0.05 eV.", "The model leaves out anisotropy, which can hold a collinear order against a small gain.", "The Curie–Weiss temperature is much rougher than an ordering temperature, and can have the wrong sign where couplings compete.", "A coupling's neighbours are the number of such pairs that an atom of its first site has, on average.", "With the same couplings, quantum spins S would have mean-field and Curie–Weiss temperatures (S + 1)/S times as large as these classical ones.", "An element's sites are numbered as they come in the structure.", "The remaining notes are on the crystal's structure and ground state.", "r²SCAN can choose the wrong magnetic order, or give one to a crystal that really has none."], "caution": "Some of these results are doubtful; see the notes after them.", "structure": {"cell": {"a": 9.386, "b": 3.858, "c": 6.118, "beta": 128.14}, "sites": [["Ru", "4i", 0.087, 0, 0.8009], ["O", "2a", 0, 0, 0], ["O", "4i", 0.141, 0, 0.5435], ["O", "4i", 0.3558, 0, 0.1358]], "relaxed_in": "r²SCAN", "starting_structure": "a calculated one from the Open Quantum Materials Database"}, "values": {"neel_temperature_K": null, "mean_field_temperature_K": null, "curie_weiss_temperature_K": -1020, "model_keeps_the_order": false, "magnon_bandwidth_meV": null, "mean_spins_with_what_they_induce_μB": {"Ru": 1.86}, "chief_couplings": [{"pair": "Ru–Ru", "distance_Å": 2.97, "neighbours": 1, "spins": "opposed", "J_meV": -139.3}, {"pair": "Ru–Ru", "distance_Å": 3.13, "neighbours": 2, "spins": "opposed", "J_meV": -7.5}, {"pair": "Ru–Ru", "distance_Å": 3.68, "neighbours": 1, "spins": "opposed", "J_meV": -135.8}, {"pair": "Ru–Ru", "distance_Å": 3.86, "neighbours": 2, "spins": "parallel", "J_meV": 5.5}, {"pair": "Ru–Ru", "distance_Å": 5.33, "neighbours": 2, "spins": "opposed", "J_meV": 4.1}, {"pair": "Ru–Ru", "distance_Å": 5.33, "neighbours": 2, "spins": "opposed", "J_meV": -2.3}, {"pair": "Ru–Ru", "distance_Å": 6.12, "neighbours": 2, "spins": "parallel", "J_meV": 7.0}]}, "ground_state": {"method": "r²SCAN", "program": "dft", "energy_above_hull_meV_per_atom": 91, "magnetic_order": "antiferromagnetic"}, "notes_on_the_results": {"notes": ["With all its spins parallel, the crystal lies 106 meV per spin above this order in r²SCAN, which is far less than in the model. So its spins don't follow the model, and none of these values can be relied on.", "In this calculation it is an insulator. That is judged on a k-mesh, between whose points so narrow a gap may close. The moment on O2 (0.21 μB) counts as induced, and not as a spin.", "All of one atom's couplings add up to: Ru +306 meV. In such a sum each counts as positive where it favours this order. The model fades them out between 7 and 14 Å, and each sum is of the faded ones, though the chief couplings are given whole. In the model, parallel spins lie 284 meV per spin above this order, with the structure held.", "Cooled in UppASD, the model ends in a spiral or canted state, 4.2 meV per spin below this order. That gain is 2.7% of the cooled state's energy. In that state the Ru–Ru pairs at 3.86 Å that are parallel in this order have a mean cosine of +0.22, and the Ru–Ru pairs at 7.72 Å that are parallel in this order have a mean cosine of −0.90.", "In a classical Monte Carlo (UppASD) the cooled state orders at 452 K, against 1210 K in mean field. Since that state isn't the collinear order that was calculated, neither of its temperatures is given as a value.", "The remaining notes are on the crystal's structure and ground state.", "The crystal's relaxation began in space group P-1 with 7 atoms in the primitive cell, and ended within 0.03 Å of the higher symmetry of space group C2/m.", "The crystal lies 91 meV per atom above another structure of this formula, one from Alexandria in space group C2/c.", "Without a U, the gap in r²SCAN of a compound with moments on an open d shell can be several times too narrow.", "The ground state leaves out spin–orbit coupling, which is strong on Ru, and can change or remove the moments, and with them the order and any gap."]}, "run_times": {"this_property": ["r²SCAN single point (7 atoms, 180 k-points, spin-polarised, light settings): 13 s on 4 vCPUs (AMD EPYC).", "r²SCAN single point with exchange couplings (7 atoms, 360 k-points, spin-polarised): 4.0 min on 16 vCPUs (Intel Xeon).", "UppASD, classical Heisenberg Monte Carlo temperature scan with the model's ground state (2 spins and 259 couplings per cell, supercells of some thousands of spins): 35 s on 16 vCPUs (AMD EPYC).", "Together these used 73 vCPU-minutes."]}}